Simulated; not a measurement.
{"formula": "C10H5ClF2N2OS", "space_group": "P-1", "property": "effective masses", "method": {"name": "r²SCAN+rVV10 without spin–orbit coupling or phonons, as the bare bands' conductivity masses, averaged over each edge's carriers at 300 K", "program": "The DFT code and BoltzTraP2 26.3.1"}, "notes": ["A carrier's mass is the harmonic mean over directions.", "The distance to the next band is the least at one k-point, among the states within 0.1 eV of the edge.", "Values are capped at 50 mₑ. A heavier mass is only rough, and the interpolation's noise can make it far too light.", "Coordinates of k are in the reciprocal axes of the conventional cell.", "The remaining notes are on the crystal's structure and ground state.", "In a crystal of molecules, the gap in r²SCAN+rVV10 was typically 35 to 45% narrower than by G₀W₀ in our tests."], "values": {"electron_mass_mₑ": 6.3, "electron_masses_by_direction_mₑ": {"at 30° from [111]": 2.7, "at 6° from [1−1−1]": 12, "at 23° from b": 48}, "electron_density_of_states_mass_mₑ": 6.6, "effective_density_of_conduction_states_at_300_K_per_cm3": 4.3e+20, "conduction_bottom_at": "zone-boundary point k = (0.5, 0, 0)", "distance_to_the_next_conduction_band_eV": 0.06, "hole_mass_mₑ": 5.9, "hole_masses_by_direction_mₑ": {"along b": 2.0, "at 27° from the normal to the bc plane": "over 50", "at 2° from [10−1]": "over 50"}, "hole_density_of_states_mass_mₑ": 9.8, "effective_density_of_valence_states_at_300_K_per_cm3": 7.7e+20, "valence_top_at": "zone-boundary point k = (0.5, 0, −0.5)", "distance_to_the_next_valence_band_eV": 0.36}, "structure": {"cell": {"a": 6.862, "b": 6.93, "c": 11.973, "alpha": 101.16, "beta": 98.58, "gamma": 111.6}, "sites": [["C", "2i", 0.0265, 0.2063, 0.3471], ["C", "2i", 0.0986, 0.2384, 0.9777], ["C", "2i", 0.1006, 0.3714, 0.0807], ["C", "2i", 0.1477, 0.8487, 0.6056], ["C", "2i", 0.1942, 0.3496, 0.5346], ["C", "2i", 0.2719, 0.1878, 0.9629], ["C", "2i", 0.2829, 0.4542, 0.1724], ["C", "2i", 0.3381, 0.4925, 0.7422], ["C", "2i", 0.4504, 0.2738, 0.0563], ["C", "2i", 0.4622, 0.407, 0.163], ["H", "2i", 0.0359, 0.5902, 0.9098], ["H", "2i", 0.0222, 0.1689, 0.2548], ["H", "2i", 0.2702, 0.0842, 0.8824], ["H", "2i", 0.2861, 0.5603, 0.2527], ["H", "2i", 0.5155, 0.5319, 0.6133], ["O", "2i", 0.1562, 0.4346, 0.7603], ["N", "2i", 0.2209, 0.3198, 0.4272], ["N", "2i", 0.3656, 0.4579, 0.6302], ["S", "2i", 0.0716, 0.7578, 0.4536], ["Cl", "2i", 0.4143, 0.9841, 0.6786], ["F", "2i", 0.0786, 0.8483, 0.1109], ["F", "2i", 0.3839, 0.7791, 0.9572]], "relaxed_in": "r²SCAN+rVV10", "starting_structure": "a measured one from the Crystallography Open Database"}, "ground_state": {"method": "r²SCAN+rVV10", "program": "dft", "energy_above_hull_meV_per_atom": 291, "magnetic_order": "none"}, "notes_on_the_results": {"notes": ["The valence band comes within 0.02 eV of its top at the zone-boundary point k = (0.5, 0, 0) too.", "Holes, whose edge lies at the zone-boundary point k = (0.5, 0, −0.5): 1.97 mₑ along b, 300 at 27° from the normal to the bc plane and 670 at 2° from [10−1], with a harmonic mean of 5.86. Their band comes within 0.02 eV of that edge at the zone-boundary point k = (0.5, 0, 0), where the gap counts as direct. Their density-of-states mass, with all bands and valleys, is 9.81 mₑ. At the edge's own wavevector, the next band lies 0.63 eV lower. Among the states within 0.1 eV of the edge, that vertical distance falls to about 0.36 eV.", "The remaining notes are on the crystal's structure and ground state.", "Its volume ends 8% smaller than in the measured structure from which it began. The calculation leaves out thermal and zero-point expansion."], "on_the_method": {"known_error": "We have no test on crystals of molecules or on bands as narrow as its electrons' and holes', whose masses depend strongly on the functional, and whose real carriers often hop as small polarons."}}, "run_times": {"this_property": ["r²SCAN+rVV10 single point with band energies, 6 runs (44 atoms, 24 k-points): from 9 s (bands at 1 k-point) to 36 s (bands at 320 k-points) on 16 vCPUs (AMD EPYC), summing to 2.4 min.", "BoltzTraP2, band interpolation and Boltzmann transport (44 atoms, 4 bands, 395 irreducible k-points): 4 s on 4 vCPUs (AMD EPYC).", "Together these used 39 vCPU-minutes."]}}